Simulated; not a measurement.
{"formula": "Tl2ScSbTe4", "space_group": "P2/m", "property": "orbital make-up of the electronic states", "method": {"name": "r²SCAN+rVV10, with Löwdin's projections of the states", "program": "our DFT code", "known_error": "In our tests on 61 crystals, our DFT code and VASP agreed within 0.05 eV on a centre and 1 point on a share nine times in ten, but another choice of orbitals often changes a share by 10 to 60% of itself, and typically moves a centre by 0.1 eV, or by 0.3 for an early metal's d and 0.7 for a metal's p."}, "notes": ["Our DFT code projects the states on free atoms' orbitals, made orthogonal by Löwdin's method, and our own script averages over energy, so counts and shares are approximate.", "A shell's centre is the mean energy of the middle 80% of its filled states, over all its element's atoms, and its marks are the means around their 10% and 90% points. Its count includes its share of the bonds, so a formally empty shell has one too.", "Energies are from the valence-band top, and states are counted down to −17 eV. A shell may have gaps between its marks, so its centre is a mean and needn't be a level. Weight in a distant band can pull a mark far out, and the centre too.", "The shares of the highest filled and the lowest empty state are means over any states that are degenerate with them. Those within 0.3 eV can differ, since a flatter band nearby can outweigh that state.", "The rest of the states lies in shells that aren't named, such as most elements' outer s, or in no orbital, as between the atoms. Most metals' empty p shells aren't projected on, so their neighbours' counts and shares take in part of that weight.", "The d shell of Sc is wide enough to take in part of the neighbours' states, so its weight in the filled states can be too high.", "These states are calculated without spin–orbit coupling, which would split Sb 5p, Te 5p and Tl 6p, and could mix or swap the make-up of the band edges.", "The remaining notes are on the crystal's structure and ground state.", "Without spin–orbit coupling, a narrow gap in r²SCAN+rVV10 of a compound of Sb, Te, Hg or Tl can be too wide as well as too narrow.", "With spin–orbit coupling a gap in r²SCAN+rVV10 is usually too narrow, so it needn't be nearer the real one than the gap without."], "values": {"filled_shells": {"Tl 6s": {"electrons_per_atom": 1.9, "centre_eV": -5.58, "lower_mark_eV": -6.9, "upper_mark_eV": -1.7}, "Tl 6p": {"electrons_per_atom": 1.1, "centre_eV": null, "lower_mark_eV": null, "upper_mark_eV": -1.7}, "Sc 3d": {"electrons_per_atom": 1.6, "centre_eV": -2.6, "lower_mark_eV": null, "upper_mark_eV": -1.3}, "Sb 5s": {"electrons_per_atom": 1.9, "centre_eV": -9.27, "lower_mark_eV": -12.8, "upper_mark_eV": -2.0}, "Sb 5p": {"electrons_per_atom": 2.7, "centre_eV": null, "lower_mark_eV": null, "upper_mark_eV": -2.5}, "Te 5s": {"electrons_per_atom": 1.8, "centre_eV": -11.46, "lower_mark_eV": -12.6, "upper_mark_eV": -8.5}, "Te 5p": {"electrons_per_atom": 4.5, "centre_eV": -2.87, "lower_mark_eV": -5.5, "upper_mark_eV": -1.3}}, "shares_within_0.3_eV_of_the_valence_band_top_percent": {"Te 5p": 66, "Tl 6s": 20, "Sb 5p": 5, "Sc 3d": 3, "Te 5s": 2, "Tl 6p": 2, "the rest": 1}, "shares_within_0.3_eV_of_the_conduction_band_bottom_percent": {"Tl 6p": 41, "Sb 5p": 30, "Te 5s": 9, "Te 5p": 8, "Sc 3d": 7, "the rest": 4}, "shares_of_the_highest_filled_state_percent": {"Te 5p": 70, "Tl 6s": 21, "Sb 5p": 6, "Te 5s": 2, "the rest": 1}, "shares_of_the_lowest_empty_state_percent": {"Tl 6p": 50, "Sb 5p": 25, "Te 5s": 15, "Te 5p": 6, "the rest": 3}}, "structure": {"cell": {"a": 7.55, "b": 4.325, "c": 8.307, "beta": 107.36}, "sites": [["Tl", "1a", 0, 0, 0], ["Tl", "1e", 0.5, 0.5, 0], ["Sc", "1f", 0, 0.5, 0.5], ["Sb", "1g", 0.5, 0, 0.5], ["Te", "2m", 0.2272, 0, 0.7069], ["Te", "2n", 0.2516, 0.5, 0.2875]], "relaxed_in": "r²SCAN+rVV10", "starting_structure": "a calculated one from the Alexandria database"}, "ground_state": {"method": "r²SCAN+rVV10", "program": "our DFT code", "energy_above_hull_meV_per_atom": 2, "magnetic_order": "none"}, "notes_on_the_results": {"notes": ["Part of Tl 6p lies far down, among the s bands, which pull its lower mark down to −11.8 eV, and can pull its centre too, which comes out at −4.75 eV, so neither is given as a value.", "Part of Sb 5p lies far down, among the s bands, which pull its lower mark down to −10.0 eV, and can pull its centre too, which comes out at −4.51 eV, so neither is given as a value.", "Part of Sc 3d lies far down, among the s bands, which pull its lower mark down to −7.3 eV, so that isn't given as a value."]}, "run_times": {"this_property": ["Our DFT code, r²SCAN+rVV10 single point with density of states (8 atoms, 112 k-points, 728-point k-mesh for the density of states): 45 s on 16 vCPUs (Intel Xeon)."]}}